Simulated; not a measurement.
{"formula": "Ag2RhF8", "space_group": "C2/m", "property": "lattice thermal conductivity", "of": {"temperature_K": 300}, "method": {"name": "harmonic phonons by finite displacements in r²SCAN", "program": "Our DFT code for the forces and phonopy 4.13 for the interpolation, with our own scripts for the force constants and sums", "known_error": "In our tests of r²SCAN, 11 of 136 crystals with a measured structure had an imaginary mode, and in 7 crystals whose lowest mode was at 20i to 73i cm⁻¹, VASP's lay within 9 cm⁻¹ of it."}, "notes": ["Wavevectors q are in the reciprocal axes of the conventional cell.", "The remaining notes are on the crystal's structure and ground state.", "r²SCAN can choose the wrong magnetic order, or give one to a crystal that really has none."], "caution": "Some of these results are doubtful; see the notes after them.", "values": {"conductivity_W_per_m_K": null}, "structure": {"cell": {"a": 9.084, "b": 7.367, "c": 4.537, "beta": 85.44}, "sites": [["Ag", "4i", 0.3629, 0, 0.2609], ["Rh", "2a", 0, 0, 0], ["F", "4i", 0.1331, 0, 0.311], ["F", "4i", 0.4067, 0, 0.7509], ["F", "8j", 0.1215, 0.1823, 0.8142]], "relaxed_in": "r²SCAN", "starting_structure": "a calculated one from the Alexandria database"}, "ground_state": {"method": "r²SCAN", "program": "our DFT code", "energy_above_hull_meV_per_atom": 43, "magnetic_order": "antiferromagnetic"}, "notes_on_the_results": {"notes": ["No conductivity was calculated, since the Boltzmann equation needs every phonon to be real.", "With so small a gap the electrons are smeared by 0.15 eV, as a metal's are, which can put some of them across it.", "There are imaginary modes at 3 of the 6 wavevectors that were calculated. The lowest calculated mode is 47i cm⁻¹ at q = (0, 0, 1/2). It has 100% of its kinetic energy on F. F moves furthest. So the crystal would distort at 0 K, unless zero-point motion prevents it. Heat can make such a structure stable, which harmonic phonons can't show.", "The remaining notes are on the crystal's structure and ground state.", "Without a U, the gap in r²SCAN of a compound with moments on an open d shell can be several times too narrow.", "The ground state leaves out spin–orbit coupling, which is strong on Rh, and can change or remove the moments, and with them the order and any gap."]}, "run_times": {"this_property": ["Our DFT code, r²SCAN single point, 151 runs (spin-polarised): from 28 s (22 atoms, 216 k-points) to 6.1 min (44 atoms, 256 k-points) on 16 vCPUs (AMD EPYC), summing to 6.9 h.", "phonopy, phonon spectrum and thermal properties from given force constants (11 atoms): 1 s on 4 vCPUs (AMD EPYC).", "phonopy, phonon density of states from given force constants (11 atoms): 1 s on 4 vCPUs (AMD EPYC).", "Together these used 110 vCPU-hours."]}}